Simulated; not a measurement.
{"material": "amorphous SiO₂/largely crystalline HfO₂ with an oxide layer of 50% Ba and 50% Y", "family": "dipole layers between amorphous silica and largely crystalline hafnia", "design": {"dopant": "Y", "codopant": "Ba", "share": 50}, "added_cations_1e14_per_cm2": {"Ba": 3.63, "Y": 3.63}, "method": "Learned potentials made this structure. NEP89 quenched the two films, and PET-MAD relaxed them, and then, with every mass set to 25 u, melted the middle of the stack at 5000 K, held it at 3200 K for 4.5 ps, cooled it to 1400 K in 9 ps and then to 100 K, and relaxed it. r²SCAN at 500 eV (PAW, Γ point, dipole correction) then relaxed it for up to 12 steps, towards 0.12 eV/Å. Atoms tagged 0 stayed where the potentials put them, and those tagged 2 moved as one body. The undoped stacks' and crystalline oxides' values were calculated beforehand in the DFT code, with the same PAW files. A threshold shift is the vacuum step of a blank, which is the same stack with a layer of HfO₂, less this stack's.", "check_against_measurements": "This method missed its check: for six elements, differences between mean shifts were 0.32 V off, where 0.25 was allowed and predicting no change gives 0.44. That supports a large change's direction, and not its size. The other quantities are unchecked. No measured shift was compared for Ba. Measured with Y alone, in other stacks: −0.14 V for 0.1 nm of its oxide, and −0.22 V for 0.7 nm (Zheng et al., IEEE Transactions on Electron Devices, 2022).", "limits": "There is no silicon channel, gate metal or fixed charge, and the layer was put at the interface by hand. The potentials have no explicit long-range electrostatics. PET-MAD's energies favour large dipoles more than r²SCAN's do, so it probably exaggerates differences between layers. The slab's free faces can set its gap. The melt's height is fixed by an assumed volume for each oxide, which the added thickness mostly repeats.", "note": "This is one small glass. Its step scatters from glass to glass by 0.6 to 1.2 V, depending on the layer, so only the mean of many is a prediction. A state's shares are as the DFT code divides it among the atoms, and another division would give other shares.", "zero_of_the_shifts": "The blank only adds HfO₂ to HfO₂, which should shift nothing, yet its vacuum step lies 0.26 ± 0.05 V from that of the stack with no layer, for an unknown cause. So the zero of these shifts is unsure by about that much, and those from the blank were mostly more negative than the measured ones.", "threshold_shift_of_all_cells_V": {"mean": -1.091, "standard_error": 0.063, "cells": 128, "mean_from_the_stack_with_no_layer": -0.827}, "r2SCAN": {"vacuum_step_hafnia_less_silica_eV": -0.778, "slab_gap_eV": 3.46, "highest_filled_state_shares": {"O": 0.9, "Si": 0.0, "Hf": 0.01, "Ba": 0.06, "Y": 0.03}, "lowest_empty_state_shares": {"O": 0.39, "Si": 0.0, "Hf": 0.61, "Ba": 0.0, "Y": 0.0}, "threshold_shift_V": -0.912, "largest_force_left_eV_per_angstrom": 0.112, "dopants": {"Ba": {"effective_coordination_number": 5.85, "oxygen_bond_angstrom": 2.725, "share_of_its_oxygens_on_Si": 0.39, "share_of_its_oxygens_on_Hf": 0.67}, "Y": {"effective_coordination_number": 5.23, "oxygen_bond_angstrom": 2.25, "share_of_its_oxygens_on_Si": 0.14, "share_of_its_oxygens_on_Hf": 0.86}}, "Si_O_Si_bridges": 45, "oxygens_on_one_Si": 6, "O_O_bonds": 0}, "structure_from_the_learned_potentials": {"cell_angstrom": [10.5, 10.5, 29.0], "elements": "O O O O O O O O O Si O O Si Si O Si Si Si O O O O O O O Si O O O O O Si O O O O O O O O O O Si Si Si O Si O O O Si O O O Si Si O O Si Si Si O Si O Si Si O O Si O Si Si O Hf O O O O O O O Hf Hf O O O Hf Hf O Hf O O O Hf Hf O Hf O O O Hf O O O O O O Hf O O O O Hf O O Hf O Hf Hf O O O O Hf O Hf O O O O O Hf O Hf Hf O Hf Hf O Hf O Hf O O Ba O O Y O O Y Y O O Y Ba O O O O Ba Ba", "tags": "100100010010101110101101110110001101111000110010000000101110111110110000222121121221112121122211111112121211212221111122122112111222221221222122111111111111111111", "positions_angstrom": [[2.28, 2.601, 10.018], [7.977, 2.748, 6.658], [0.426, 9.484, 7.241], [2.274, 9.775, 11.556], [2.584, 2.646, 5.531], [4.185, 0.449, 5.992], [9.515, 9.741, 5.054], [1.613, 5.707, 9.66], [2.039, 4.202, 7.557], [7.746, 1.691, 7.854], [1.703, 10.341, 14.163], [6.371, 1.012, 7.397], [3.194, 1.878, 8.88], [0.568, 9.525, 5.614], [2.782, 3.272, 15.035], [5.093, 4.382, 9.074], [1.516, 5.892, 11.251], [9.56, 9.828, 8.028], [6.231, 10.326, 10.119], [1.297, 8.131, 5.117], [8.434, 6.085, 10.004], [3.888, 0.564, 9.492], [8.597, 4.931, 5.417], [8.61, 8.29, 11.486], [7.493, 2.096, 9.405], [2.301, 2.865, 11.624], [0.085, 3.268, 6.029], [8.208, 6.138, 12.759], [5.113, 4.35, 10.702], [8.351, 9.051, 7.273], [9.152, 0.88, 7.858], [5.559, 10.349, 6.65], [3.785, 2.7, 12.233], [0.017, 6.375, 11.615], [2.138, 6.81, 7.292], [10.366, 10.052, 12.283], [9.768, 9.562, 9.608], [6.212, 2.1, 11.666], [1.738, 4.4, 11.961], [9.245, 4.48, 8.001], [2.243, 1.184, 7.683], [7.773, 6.522, 7.368], [8.941, 6.705, 11.42], [3.321, 8.524, 11.707], [9.147, 3.828, 6.492], [1.614, 5.299, 5.234], [5.267, 3.395, 12.03], [8.038, 7.598, 5.031], [1.598, 0.23, 5.281], [6.657, 4.666, 8.628], [1.607, 3.85, 6.039], [4.051, 5.562, 8.551], [10.165, 6.702, 6.397], [6.602, 9.758, 5.51], [6.998, 1.155, 10.642], [1.216, 6.734, 5.957], [1.359, 1.747, 12.338], [9.616, 7.278, 18.187], [4.864, 9.78, 9.428], [2.69, 1.112, 6.114], [8.81, 5.698, 14.232], [2.545, 7.039, 11.742], [9.269, 9.727, 11.145], [4.23, 8.586, 10.325], [1.377, 0.098, 12.64], [8.066, 5.465, 8.548], [4.416, 2.958, 8.538], [8.278, 0.489, 11.385], [8.619, 6.443, 5.995], [5.19, 9.317, 7.882], [2.451, 5.576, 8.305], [8.099, 9.102, 5.661], [5.53, 3.919, 22.152], [4.06, 7.42, 23.539], [2.764, 2.173, 23.914], [2.014, 5.639, 20.174], [5.206, 9.169, 23.964], [2.097, 3.468, 18.104], [7.672, 8.855, 15.282], [8.059, 3.921, 21.962], [4.433, 4.4, 18.715], [6.646, 5.669, 22.442], [1.395, 2.172, 22.439], [1.586, 2.137, 20.266], [6.812, 5.715, 20.176], [4.122, 9.276, 19.923], [1.397, 9.171, 22.437], [3.439, 4.207, 16.608], [10.458, 2.169, 23.966], [3.0, 0.447, 19.734], [7.127, 4.117, 18.057], [2.765, 9.174, 23.911], [2.763, 5.675, 23.913], [4.06, 0.419, 23.542], [8.224, 4.093, 19.803], [4.271, 0.48, 18.098], [2.998, 3.684, 19.924], [6.837, 0.172, 18.244], [1.626, 0.294, 18.19], [4.213, 2.109, 20.114], [8.739, 7.678, 16.305], [2.81, 7.421, 21.954], [9.61, 0.675, 18.648], [5.204, 5.669, 23.964], [4.626, 8.88, 16.404], [8.014, 5.672, 23.918], [7.281, 2.182, 20.195], [5.839, 5.776, 18.126], [0.28, 3.922, 22.152], [9.371, 9.072, 19.991], [0.281, 7.422, 22.151], [10.458, 9.171, 23.964], [9.31, 7.421, 23.544], [7.682, 5.927, 15.408], [6.862, 9.042, 20.302], [5.346, 9.2, 18.186], [0.114, 2.328, 16.232], [0.27, 9.24, 18.525], [4.059, 3.919, 23.542], [8.06, 0.421, 21.96], [9.875, 3.616, 18.77], [8.016, 2.173, 23.919], [8.061, 7.42, 21.96], [0.496, 2.058, 18.116], [9.396, 5.726, 20.13], [6.647, 2.171, 22.444], [4.541, 7.169, 18.758], [1.696, 7.692, 18.267], [10.213, 9.119, 16.553], [2.809, 0.421, 21.956], [5.532, 0.421, 22.152], [9.312, 0.42, 23.543], [0.281, 0.421, 22.148], [1.395, 5.673, 22.438], [2.926, 7.617, 19.849], [5.206, 2.17, 23.969], [6.648, 9.171, 22.442], [8.048, 0.202, 19.826], [5.534, 7.42, 22.151], [9.31, 3.92, 23.546], [8.015, 9.173, 23.917], [8.232, 7.382, 19.797], [2.807, 3.921, 21.958], [10.457, 5.671, 23.967], [4.371, 0.812, 15.011], [1.62, 5.372, 16.393], [5.736, 4.153, 13.342], [6.674, 3.676, 15.274], [9.971, 6.687, 14.834], [7.093, 7.477, 17.925], [0.77, 3.911, 14.957], [5.69, 2.15, 18.434], [6.91, 1.682, 14.999], [4.089, 8.668, 13.081], [0.55, 5.608, 18.467], [9.042, 0.496, 14.851], [4.957, 5.561, 16.303], [4.955, 2.852, 16.525], [9.152, 4.132, 14.241], [1.604, 9.233, 20.316], [5.726, 7.409, 14.421], [2.037, 8.128, 15.545]]}, "structure_after_r2SCAN": {"cell_angstrom": [10.5, 10.5, 29.0], "elements": "O O O O O O O O O Si O O Si Si O Si Si Si O O O O O O O Si O O O O O Si O O O O O O O O O O Si Si Si O Si O O O Si O O O Si Si O O Si Si Si O Si O Si Si O O Si O Si Si O Hf O O O O O O O Hf Hf O O O Hf Hf O Hf O O O Hf Hf O Hf O O O Hf O O O O O O Hf O O O O Hf O O Hf O Hf Hf O O O O Hf O Hf O O O O O Hf O Hf Hf O Hf Hf O Hf O Hf O O Ba O O Y O O Y Y O O Y Ba O O O O Ba Ba", "tags": "100100010010101110101101110110001101111000110010000000101110111110110000222121121221112121122211111112121211212221111122122112111222221221222122111111111111111111", "positions_angstrom": [[2.211, 2.555, 9.973], [7.977, 2.748, 6.658], [0.426, 9.484, 7.241], [2.327, 9.749, 11.482], [2.584, 2.646, 5.531], [4.185, 0.449, 5.992], [9.515, 9.741, 5.054], [1.615, 5.681, 9.656], [2.039, 4.202, 7.557], [7.746, 1.691, 7.854], [1.768, 10.168, 14.079], [6.371, 1.012, 7.397], [3.194, 1.866, 8.877], [0.568, 9.525, 5.614], [2.827, 2.886, 14.646], [5.092, 4.38, 9.063], [1.52, 5.85, 11.244], [9.56, 9.828, 8.028], [6.256, 10.272, 10.104], [1.297, 8.131, 5.117], [8.469, 6.125, 9.95], [3.921, 0.568, 9.486], [8.597, 4.931, 5.417], [8.615, 8.236, 11.53], [7.502, 2.074, 9.406], [2.287, 2.803, 11.574], [0.085, 3.268, 6.029], [8.174, 5.909, 12.595], [5.127, 4.344, 10.685], [8.351, 9.051, 7.273], [9.152, 0.88, 7.858], [5.559, 10.349, 6.65], [3.794, 2.607, 12.069], [0.032, 6.354, 11.592], [2.138, 6.81, 7.292], [10.413, 9.977, 12.217], [9.75, 9.491, 9.591], [6.216, 2.039, 11.625], [1.734, 4.344, 11.938], [9.245, 4.48, 8.001], [2.243, 1.184, 7.683], [7.773, 6.522, 7.368], [8.955, 6.657, 11.393], [3.35, 8.48, 11.648], [9.147, 3.828, 6.492], [1.614, 5.299, 5.234], [5.261, 3.32, 11.962], [8.038, 7.598, 5.031], [1.598, 0.23, 5.281], [6.657, 4.666, 8.628], [1.607, 3.85, 6.039], [4.051, 5.562, 8.551], [10.165, 6.702, 6.397], [6.602, 9.758, 5.51], [7.024, 1.103, 10.626], [1.216, 6.734, 5.957], [1.353, 1.695, 12.333], [9.642, 6.818, 17.849], [4.874, 9.767, 9.421], [2.69, 1.112, 6.114], [8.825, 5.309, 13.997], [2.555, 6.996, 11.738], [9.274, 9.662, 11.129], [4.234, 8.536, 10.258], [1.416, 0.022, 12.592], [8.066, 5.465, 8.548], [4.4, 2.96, 8.534], [8.302, 0.433, 11.364], [8.619, 6.443, 5.995], [5.19, 9.317, 7.882], [2.451, 5.576, 8.305], [8.099, 9.102, 5.661], [5.534, 3.408, 21.764], [4.064, 6.909, 23.152], [2.769, 1.662, 23.526], [2.005, 5.139, 19.788], [5.211, 8.659, 23.577], [2.114, 2.995, 17.726], [7.613, 8.414, 14.977], [8.064, 3.41, 21.574], [4.465, 3.929, 18.411], [6.651, 5.159, 22.055], [1.4, 1.662, 22.052], [1.59, 1.63, 19.873], [6.837, 5.208, 19.803], [4.114, 8.774, 19.572], [1.401, 8.661, 22.049], [3.436, 3.765, 16.243], [10.462, 1.659, 23.578], [3.018, -0.051, 19.358], [7.152, 3.622, 17.656], [2.77, 8.664, 23.524], [2.768, 5.165, 23.525], [4.064, -0.091, 23.154], [8.244, 3.588, 19.421], [4.312, -0.027, 17.747], [3.003, 3.192, 19.546], [6.877, -0.324, 17.852], [1.653, -0.197, 17.804], [4.212, 1.611, 19.75], [8.707, 7.276, 16.01], [2.814, 6.911, 21.567], [9.64, 0.193, 18.288], [5.209, 5.158, 23.577], [4.644, 8.314, 16.12], [8.019, 5.162, 23.531], [7.292, 1.684, 19.815], [5.852, 5.297, 17.814], [0.284, 3.411, 21.765], [9.376, 8.592, 19.643], [0.285, 6.911, 21.764], [10.463, 8.66, 23.577], [9.315, 6.91, 23.157], [7.714, 5.49, 15.192], [6.859, 8.552, 19.912], [5.381, 8.684, 17.879], [0.118, 1.912, 15.889], [0.284, 8.762, 18.186], [4.063, 3.408, 23.155], [8.064, -0.09, 21.572], [9.9, 3.108, 18.428], [8.02, 1.662, 23.532], [8.066, 6.909, 21.573], [0.532, 1.57, 17.754], [9.408, 5.222, 19.749], [6.652, 1.661, 22.057], [4.57, 6.667, 18.465], [1.719, 7.206, 17.874], [10.203, 8.684, 16.225], [2.814, -0.089, 21.568], [5.536, -0.089, 21.765], [9.317, -0.091, 23.156], [0.286, -0.09, 21.761], [1.399, 5.162, 22.051], [2.92, 7.112, 19.47], [5.211, 1.659, 23.582], [6.652, 8.66, 22.054], [8.066, -0.286, 19.441], [5.538, 6.909, 21.764], [9.314, 3.41, 23.158], [8.02, 8.663, 23.53], [8.259, 6.89, 19.44], [2.812, 3.411, 21.57], [10.461, 5.161, 23.579], [4.478, 0.262, 14.792], [1.622, 4.904, 16.017], [5.717, 4.068, 13.276], [6.689, 3.295, 15.131], [9.98, 6.3, 14.578], [7.106, 7.012, 17.603], [0.794, 3.437, 14.56], [5.69, 1.654, 18.098], [6.916, 1.326, 14.698], [4.176, 8.597, 12.988], [0.55, 5.114, 18.068], [8.987, 0.094, 14.694], [4.982, 5.096, 15.996], [4.928, 2.388, 16.228], [9.169, 3.761, 13.878], [1.602, 8.73, 19.936], [5.709, 6.888, 14.074], [2.032, 7.719, 15.229]]}, "run_times": ["melt and quench of 2 cells with the learned potential PET-MAD, 64 runs (162 atoms): 2,029 to 4,530 s each on 4 vCPUs (AMD EPYC, Intel Xeon).", "r²SCAN relaxation, 128 runs (162 atoms): 105 to 1,453 s each on 16 vCPUs (AMD EPYC, Intel Xeon).", "HSE06 single point, 4 runs (162 atoms): 361 to 460 s each on 16 vCPUs (AMD EPYC)."]}